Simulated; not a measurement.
{"formula": "Co25Ni4", "space_group": "I-43m", "property": "magnetic moments under pressure", "method": {"name": "r²SCAN, from cells of slightly less and more volume with the shape and atoms relaxed, at 0 K", "program": "dft", "known_error": "In our tests of r²SCAN on three strongly magnetic metals, the net moment's fall with pressure was within 12% of the measured one in two of them, but three times too small in YFe₂, and in 29 crystals whose d ln m/d ln V was 1 or more, another meta-GGA found no magnetic order in half, and typically differed by a factor of two in the rest."}, "notes": ["The remaining notes are on the crystal's structure and ground state.", "r²SCAN puts the magnetic metals Cr, Fe and Co too low in energy beside many of their compounds, so one that has been made can seem unstable, most of all where that element is among its competing phases.", "r²SCAN can give a metal moments that are too large, or that the real one lacks, and can choose the wrong order."], "values": {"log_moment_slope_with_log_volume": 0.59, "hydrostatic_bulk_modulus_GPa": 209}, "structure": {"cell": {"a": 8.57}, "sites": [["Co", "2a", 0, 0, 0], ["Co", "24g", 0.0915, 0.0915, 0.2823], ["Co", "24g", 0.141, 0.141, 0.5399], ["Ni", "8c", 0.3228, 0.3228, 0.3228]], "relaxed_in": "r²SCAN", "starting_structure": "a calculated one from the Open Quantum Materials Database"}, "ground_state": {"method": "r²SCAN", "program": "dft", "energy_above_hull_meV_per_atom": 72, "magnetic_order": "ferromagnetic"}, "notes_on_the_results": {"notes": ["With 2% less and more volume (steps of 0.02 in ln V), and the shape and atoms relaxed, in the same magnetic order, the pressure changes by +4.37 and −4.01 GPa, which is a bulk modulus of 209 GPa.", "The integral of the spin density's size, which is 1.93 μB per atom, changes by −1.25% when squeezed and by +1.10% when stretched, so d ln m/d ln V is 0.59. The net moment changes by −0.567 and +0.464 μB per formula unit."]}, "run_times": {"this_property": ["r²SCAN relaxation in a fixed cell, 3 runs (29 atoms, 7×7×7 k-mesh, spin-polarised): from 1.9 min to 3.3 min (both of those: 3 steps) on 16 vCPUs (Intel Xeon), summing to 8.3 min."]}}